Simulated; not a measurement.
{"formula": "Li2Cu2NpSe4", "space_group": "C2/m", "property": "magnetic ground state among collinear orders", "method": {"name": "r²SCAN", "program": "dft", "known_error": "On compounds of Ce, Yb and the actinides in our tests, it told rightly whether a magnet has a net moment or is an antiferromagnet in 29 of 41, and gave moments to 30 of 43 that have no magnetic order."}, "notes": ["The moments are spins alone, and a site's is that within a sphere whose radius is about 0.4 of its atom's shortest bond.", "A label such as Se1 counts that element's sites, in the structure's order.", "The values with spin–orbit coupling rest on a further run, with no atom moved and the spins started along c. All the others leave it out. A small change in an actinide's spin doesn't show that the coupling matters little.", "A partly filled 5f shell has several states in r²SCAN, and a calculation can end in one that is up to 0.1 eV per atom above the lowest, with another gap and another ranking of the magnetic orders.", "The moments on neptunium are the spins alone, without the orbital moment, which opposes the spin and is usually as large or larger. The real moments on neptunium, and their order, may be quite different, or they may vanish.", "r²SCAN puts the filled 5f levels of neptunium too high and the empty ones too low, so the real gap may be much wider than r²SCAN's."], "caution": "Some of these results are doubtful; see the notes after them.", "values": {"magnetic_order": "antiferromagnetic", "kind_of_order_is_decided_in_this_method": false, "net_moment_μB_per_formula_unit": 0.0, "site_moments_μB": {"Cu": [0.05, -0.05], "Np": [3.11, -3.11], "Se1": [0.04, -0.04], "Se2": [0.05, -0.05]}, "with_spin_orbit": {"sizes_of_spin_moments_μB": {"Np": 2.93}}, "without_it_on_the_same_k_points": {"sizes_of_spin_moments_μB": {"Np": 3.11}}, "list_of_orders": null}, "structure": {"cell": {"a": 14.657, "b": 3.935, "c": 7.702, "beta": 121.86}, "sites": [["Li", "4i", 0.1388, 0, 0.561], ["Cu", "4i", 0.318, 0, 0.0187], ["Np", "2a", 0, 0, 0], ["Se", "4i", 0.2267, 0, 0.2135], ["Se", "4i", 0.491, 0, 0.7257]], "relaxed_in": "r²SCAN", "starting_structure": "a calculated one from the Alexandria database"}, "ground_state": {"method": "r²SCAN", "program": "dft", "energy_above_hull_meV_per_atom": 13}, "notes_on_the_results": {"notes": ["A run with spin–orbit coupling can settle in several states, so it was started both afresh and from the saved density of a run without the coupling. The start from the density gives the values with the coupling, since it ended 67 meV per Np atom below the fresh start, which had a gap of 0.23 eV. These starts can't rule out a still lower state. Each run that read the density was on the DFT code, and its time includes a repeat of the run that saved it.", "The magnetic order is undecided, since the states that were compared may fill their orbitals differently. The values are for the one that ends lowest. Spins are parallel out to 3.93 Å, and opposed in all of the Np–Np pairs at 7.57 Å and in none at 7.59 Å. The spins form alternating (001) layers, 6.5 Å apart.", "This is the lowest state found from five collinear starts. With the two compared states relaxed and with the full k-points, this state lies 2.5 meV per Np below parallel spins.", "The rougher runs and the final ones disagree, so the differences from parallel spins in the rougher runs aren't couplings of the spins, and the order is in doubt."]}}